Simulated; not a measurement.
{"material": "amorphous SiO₂/largely crystalline HfO₂ with an oxide layer of 50% Mo and 50% Ta", "family": "dipole layers between amorphous silica and largely crystalline hafnia", "design": {"dopant": "Mo", "codopant": "Ta", "share": 50}, "added_cations_1e14_per_cm2": {"Mo": 3.63, "Ta": 3.63}, "method": "Learned potentials made this structure. NEP89 quenched the two films, and PET-MAD relaxed them, and then, with every mass set to 25 u, melted the middle of the stack at 5000 K, held it at 3200 K for 4.5 ps, cooled it to 1400 K in 9 ps and then to 100 K, and relaxed it. r²SCAN at 500 eV (PAW, Γ point, dipole correction) then relaxed it for up to 12 steps, towards 0.12 eV/Å. Atoms tagged 0 stayed where the potentials put them, and those tagged 2 moved as one body. The undoped stacks' and crystalline oxides' values were calculated beforehand in the DFT code, with the same PAW files. A threshold shift is the vacuum step of a blank, which is the same stack with a layer of HfO₂, less this stack's.", "check_against_measurements": "This method missed its check: for six elements, differences between mean shifts were 0.32 V off, where 0.25 was allowed and predicting no change gives 0.44. That supports a large change's direction, and not its size. The other quantities are unchecked. No measured shift was compared for Mo.", "limits": "There is no silicon channel, gate metal or fixed charge, and the layer was put at the interface by hand. The potentials have no explicit long-range electrostatics. PET-MAD's energies favour large dipoles more than r²SCAN's do, so it probably exaggerates differences between layers. The slab's free faces can set its gap. The melt's height is fixed by an assumed volume for each oxide, which the added thickness mostly repeats.", "note": "This is one small glass. Its step scatters from glass to glass by 0.6 to 1.2 V, depending on the layer, so only the mean of many is a prediction. A state's shares are as the DFT code divides it among the atoms, and another division would give other shares.", "zero_of_the_shifts": "The blank only adds HfO₂ to HfO₂, which should shift nothing, yet its vacuum step lies 0.26 ± 0.05 V from that of the stack with no layer, for an unknown cause. So the zero of these shifts is unsure by about that much, and those from the blank were mostly more negative than the measured ones.", "threshold_shift_of_all_cells_V": {"mean": -0.344, "standard_error": 0.074, "cells": 125, "mean_from_the_stack_with_no_layer": -0.078}, "r2SCAN": {"vacuum_step_hafnia_less_silica_eV": -1.333, "slab_gap_eV": 2.609, "highest_filled_state_shares": {"Si": 0.0, "O": 0.95, "Hf": 0.03, "Mo": 0.01, "Ta": 0.01}, "lowest_empty_state_shares": {"Si": 0.0, "O": 0.39, "Hf": 0.05, "Mo": 0.56, "Ta": 0.0}, "threshold_shift_V": -0.688, "largest_force_left_eV_per_angstrom": 1.017, "dopants": {"Mo": {"effective_coordination_number": 4.14, "oxygen_bond_angstrom": 1.795, "share_of_its_oxygens_on_Si": 0.12, "share_of_its_oxygens_on_Hf": 0.59}, "Ta": {"effective_coordination_number": 4.87, "oxygen_bond_angstrom": 1.939, "share_of_its_oxygens_on_Si": 0.35, "share_of_its_oxygens_on_Hf": 0.6}}, "Si_O_Si_bridges": 43, "oxygens_on_one_Si": 10, "O_O_bonds": 0}, "structure_from_the_learned_potentials": {"cell_angstrom": [10.5, 10.5, 30.0], "elements": "Si O O Si O O Si O O O O O O O O O O O Si Si O Si O O O O Si Si O O Si O O Si Si O Si O Si Si O O O O Si Si O O O O O O O Si Si O O O Si Si Si O O Si O O O Si O O O Si O Hf Hf O Hf O O O Hf O O Hf O O O O O O Hf Hf Hf O O O O Hf O Hf Hf O O Hf Hf O O Hf O Hf Hf O Hf O Hf O Hf O O O O O Hf O O Hf O O O Hf O O O O O O O O O O O Hf O Hf O O O O O O Mo Ta Mo O Ta O O O Mo O O O O O Ta O O O O Mo O Ta O O", "tags": "110110010111001001101111011001000100010100000111100100100011011010001010111222122112212221121211222211121221122221121111221122121121211221221112111111111111111111111111111111", "positions_angstrom": [[2.3, 2.235, 13.218], [3.276, 6.81, 9.593], [6.627, 9.704, 5.268], [8.046, 2.331, 12.831], [9.681, 6.478, 16.737], [6.718, 4.893, 7.462], [4.509, 2.993, 8.175], [5.881, 2.939, 9.032], [7.6, 8.615, 7.56], [7.768, 8.479, 17.841], [1.878, 6.693, 11.996], [7.697, 3.885, 12.409], [5.556, 5.339, 5.125], [1.045, 4.351, 5.785], [3.97, 9.649, 9.664], [8.348, 3.036, 8.125], [1.243, 9.675, 5.399], [7.575, 4.672, 10.044], [8.699, 3.992, 15.024], [0.204, 8.68, 6.175], [4.824, 8.444, 11.956], [5.149, 1.04, 12.72], [1.242, 1.328, 12.365], [0.855, 7.961, 10.029], [4.457, 6.346, 7.244], [5.438, 0.421, 11.257], [1.856, 6.722, 10.384], [7.862, 9.688, 6.345], [9.864, 2.401, 6.088], [9.842, 5.032, 9.038], [4.021, 10.445, 8.284], [7.293, 3.114, 5.677], [2.915, 6.08, 5.152], [0.538, 4.013, 9.416], [3.371, 5.82, 8.307], [4.822, 3.277, 6.595], [7.117, 3.914, 8.706], [9.018, 9.42, 9.633], [1.555, 5.878, 6.041], [5.169, 9.406, 10.732], [3.652, 4.265, 8.724], [3.831, 10.454, 5.164], [1.917, 5.953, 7.622], [3.85, 1.557, 8.374], [6.113, 4.17, 6.123], [0.108, 1.413, 11.2], [6.454, 8.884, 9.917], [1.514, 5.1, 10.155], [3.847, 2.023, 12.714], [1.891, 1.73, 6.017], [5.171, 9.845, 7.303], [0.213, 2.885, 10.523], [8.015, 0.734, 6.833], [0.844, 2.901, 6.522], [8.882, 5.641, 10.2], [9.223, 9.119, 5.667], [2.683, 10.059, 7.449], [0.941, 3.118, 8.135], [0.11, 9.276, 9.382], [7.799, 8.475, 9.168], [2.395, 0.167, 5.962], [1.912, 6.995, 17.1], [2.579, 9.552, 19.982], [8.362, 2.306, 6.654], [0.508, 0.203, 10.139], [4.749, 7.971, 5.245], [0.517, 7.113, 5.784], [4.431, 6.442, 5.63], [8.293, 7.036, 9.683], [0.293, 8.938, 7.782], [9.076, 1.478, 11.871], [5.069, 9.499, 5.704], [8.626, 8.444, 20.279], [6.374, 2.067, 20.804], [0.81, 8.905, 20.725], [3.707, 9.033, 23.056], [4.824, 7.284, 23.345], [6.189, 0.281, 24.817], [3.832, 5.173, 16.395], [3.705, 5.538, 23.056], [4.822, 0.283, 23.342], [6.063, 3.553, 16.686], [7.477, 1.149, 16.756], [7.488, 9.027, 24.446], [3.707, 2.035, 23.054], [10.405, 7.196, 21.327], [8.957, 5.53, 23.057], [6.233, 2.027, 22.859], [8.632, 0.277, 24.867], [10.043, 2.659, 19.065], [1.908, 1.967, 16.747], [2.239, 9.031, 24.449], [3.702, 3.32, 19.268], [3.383, 3.785, 24.869], [1.795, 3.797, 12.885], [7.697, 5.737, 19.418], [8.632, 3.776, 24.866], [4.822, 3.786, 23.342], [8.636, 7.279, 24.873], [7.484, 2.026, 24.443], [5.898, 8.598, 16.829], [1.317, 3.814, 16.864], [2.186, 7.098, 20.056], [2.236, 2.033, 24.444], [5.931, 5.458, 20.575], [0.94, 3.784, 24.818], [8.958, 9.027, 23.056], [9.157, 7.115, 18.457], [0.011, 1.227, 16.635], [10.076, 7.279, 23.348], [10.072, 3.778, 23.343], [0.987, 9.022, 22.865], [7.487, 5.528, 24.446], [0.127, 0.292, 21.096], [4.517, 9.095, 20.364], [3.388, 7.286, 24.875], [0.869, 2.137, 20.528], [5.09, 7.27, 21.106], [5.152, 1.876, 19.222], [4.733, 5.021, 19.093], [6.235, 9.025, 22.861], [6.195, 7.279, 24.819], [5.567, 1.608, 17.27], [1.482, 6.208, 14.385], [6.19, 3.782, 24.817], [2.236, 5.534, 24.448], [2.158, 9.801, 17.202], [0.983, 2.027, 22.861], [7.463, 3.881, 21.166], [0.782, 5.534, 16.115], [6.234, 5.529, 22.86], [4.521, 7.857, 15.236], [0.984, 5.527, 22.863], [10.142, 3.795, 21.231], [2.222, 1.934, 14.791], [3.382, 0.285, 24.867], [8.956, 2.026, 23.053], [6.044, 9.645, 19.112], [0.945, 7.278, 24.824], [0.941, 0.283, 24.818], [4.946, 0.33, 21.261], [1.121, 5.629, 20.738], [6.208, 6.486, 16.849], [10.072, 0.278, 23.343], [4.923, 10.341, 13.775], [6.564, 1.738, 13.089], [6.564, 6.862, 13.082], [5.28, 4.914, 11.57], [7.633, 0.477, 20.803], [7.366, 4.859, 14.82], [2.301, 8.37, 18.129], [0.807, 5.379, 12.876], [7.878, 9.781, 19.472], [7.63, 2.716, 18.989], [8.772, 4.075, 19.803], [3.773, 2.591, 17.277], [4.129, 8.228, 18.351], [2.184, 3.875, 20.548], [5.478, 5.085, 16.022], [9.716, 5.655, 11.631], [6.859, 8.881, 15.063], [2.097, 1.835, 19.024], [10.212, 5.425, 19.252], [10.033, 4.779, 14.46], [9.021, 1.911, 17.436], [9.105, 0.194, 18.616], [8.736, 2.528, 14.291], [8.981, 3.664, 16.605], [4.984, 4.799, 14.141], [6.297, 5.095, 12.895], [0.32, 8.382, 18.785], [5.49, 8.502, 13.848], [4.933, 3.644, 21.168], [4.986, 10.371, 16.714]]}, "structure_after_r2SCAN": {"cell_angstrom": [10.5, 10.5, 30.0], "elements": "Si O O Si O O Si O O O O O O O O O O O Si Si O Si O O O O Si Si O O Si O O Si Si O Si O Si Si O O O O Si Si O O O O O O O Si Si O O O Si Si Si O O Si O O O Si O O O Si O Hf Hf O Hf O O O Hf O O Hf O O O O O O Hf Hf Hf O O O O Hf O Hf Hf O O Hf Hf O O Hf O Hf Hf O Hf O Hf O Hf O O O O O Hf O O Hf O O O Hf O O O O O O O O O O O Hf O Hf O O O O O O Mo Ta Mo O Ta O O O Mo O O O O O Ta O O O O Mo O Ta O O", "tags": "110110010111001001101111011001000100010100000111100100100011011010001010111222122112212221121211222211121221122221121111221122121121211221221112111111111111111111111111111111", "positions_angstrom": [[2.132, 2.104, 13.328], [3.265, 6.757, 9.634], [6.627, 9.704, 5.268], [8.014, 2.215, 12.714], [9.505, 5.913, 16.967], [6.718, 4.893, 7.462], [4.509, 2.993, 8.175], [5.885, 2.93, 9.022], [7.6, 8.615, 7.56], [7.227, 7.591, 17.976], [1.856, 6.557, 12.044], [7.881, 3.836, 12.386], [5.556, 5.339, 5.125], [1.045, 4.351, 5.785], [3.954, 9.58, 9.622], [8.348, 3.036, 8.125], [1.243, 9.675, 5.399], [7.553, 4.666, 10.049], [8.518, 3.633, 15.013], [0.204, 8.68, 6.175], [4.79, 8.366, 11.927], [5.082, 0.972, 12.776], [1.142, 1.257, 12.35], [0.858, 7.905, 10.055], [4.457, 6.346, 7.244], [5.252, 0.369, 11.294], [1.844, 6.648, 10.428], [7.862, 9.688, 6.345], [9.864, 2.401, 6.088], [9.822, 5.036, 9.053], [4.021, 10.445, 8.284], [7.293, 3.114, 5.677], [2.915, 6.08, 5.152], [0.5, 3.986, 9.415], [3.371, 5.82, 8.307], [4.822, 3.277, 6.595], [7.117, 3.914, 8.706], [9.037, 9.368, 9.65], [1.555, 5.878, 6.041], [5.123, 9.362, 10.721], [3.652, 4.265, 8.724], [3.831, 10.454, 5.164], [1.917, 5.953, 7.622], [3.85, 1.557, 8.374], [6.113, 4.17, 6.123], [0.064, 1.352, 11.14], [6.47, 8.944, 9.947], [1.495, 5.04, 10.157], [3.713, 1.842, 12.944], [1.891, 1.73, 6.017], [5.171, 9.845, 7.303], [0.162, 2.848, 10.512], [8.015, 0.734, 6.833], [0.844, 2.901, 6.522], [8.85, 5.645, 10.205], [9.223, 9.119, 5.667], [2.683, 10.059, 7.449], [0.941, 3.118, 8.135], [0.126, 9.22, 9.384], [7.787, 8.477, 9.172], [2.395, 0.167, 5.962], [1.575, 6.732, 17.084], [1.937, 8.826, 20.08], [8.362, 2.306, 6.654], [0.529, 0.165, 10.089], [4.749, 7.971, 5.245], [0.517, 7.113, 5.784], [4.431, 6.442, 5.63], [8.225, 7.017, 9.674], [0.293, 8.938, 7.782], [8.998, 1.356, 11.723], [5.069, 9.499, 5.704], [8.454, 7.955, 20.244], [5.608, 1.117, 21.04], [0.167, 8.03, 20.886], [3.013, 8.164, 23.23], [4.131, 6.416, 23.519], [5.496, -0.587, 24.991], [2.909, 4.691, 16.033], [3.012, 4.669, 23.23], [4.128, -0.586, 23.516], [5.23, 3.04, 16.182], [7.01, 0.975, 16.203], [6.794, 8.158, 24.619], [3.013, 1.167, 23.228], [9.65, 6.324, 21.467], [8.264, 4.662, 23.23], [5.54, 1.159, 23.032], [7.938, -0.592, 25.041], [9.32, 1.804, 19.14], [1.439, 1.501, 16.795], [1.546, 8.163, 24.623], [3.09, 2.507, 19.458], [2.689, 2.916, 25.042], [1.705, 3.698, 13.046], [7.1, 5.005, 19.596], [7.938, 2.907, 25.04], [4.128, 2.917, 23.516], [7.943, 6.41, 25.047], [6.791, 1.158, 24.617], [5.566, 8.014, 16.774], [0.882, 3.346, 17.067], [1.583, 6.359, 20.63], [1.543, 1.165, 24.618], [5.315, 4.603, 20.715], [0.247, 2.915, 24.992], [8.265, 8.158, 23.23], [8.722, 6.386, 18.623], [-0.42, 0.728, 16.606], [9.382, 6.41, 23.522], [9.378, 2.91, 23.517], [0.294, 8.153, 23.039], [6.793, 4.659, 24.619], [-0.43, -0.51, 21.208], [3.847, 8.173, 20.539], [2.695, 6.417, 25.049], [0.18, 1.348, 20.592], [4.441, 6.373, 21.287], [4.662, 1.172, 19.33], [4.111, 4.216, 19.237], [5.542, 8.156, 23.035], [5.501, 6.41, 24.993], [5.298, 1.302, 17.359], [1.073, 6.171, 14.438], [5.497, 2.913, 24.991], [1.543, 4.665, 24.622], [1.766, 9.523, 17.182], [0.29, 1.158, 23.034], [6.754, 2.925, 21.078], [0.618, 5.094, 16.169], [5.541, 4.66, 23.034], [4.251, 7.752, 15.046], [0.291, 4.659, 23.037], [9.418, 2.936, 21.343], [1.905, 1.698, 14.86], [2.689, -0.584, 25.041], [8.263, 1.158, 23.227], [5.622, 8.648, 19.639], [0.252, 6.41, 24.998], [0.247, -0.585, 24.992], [4.289, -0.515, 21.416], [0.482, 4.808, 20.97], [5.348, 5.886, 16.81], [9.379, -0.591, 23.517], [5.151, 10.237, 13.839], [6.437, 1.863, 12.896], [6.514, 6.659, 13.012], [5.363, 4.515, 11.642], [7.247, -0.042, 20.757], [7.138, 4.449, 14.759], [1.778, 8.109, 18.149], [0.698, 5.299, 12.904], [7.341, 9.125, 19.525], [6.975, 2.25, 18.514], [8.121, 3.283, 19.804], [3.325, 1.953, 17.457], [3.581, 7.754, 18.522], [1.519, 3.053, 20.742], [4.617, 4.635, 15.793], [9.658, 5.675, 11.645], [6.718, 8.366, 15.201], [1.459, 1.168, 19.077], [9.604, 4.614, 19.404], [9.878, 4.445, 14.561], [8.474, 1.411, 17.214], [8.026, -0.398, 18.232], [8.654, 2.214, 14.197], [8.644, 3.23, 16.581], [4.75, 4.791, 14.02], [6.368, 4.875, 12.938], [-0.046, 7.725, 18.828], [5.443, 8.324, 13.81], [4.253, 2.795, 21.352], [5.036, 9.866, 17.142]]}, "run_times": ["melt and quench of 2 cells with the learned potential PET-MAD, 64 runs (174 atoms): 3,138 to 5,772 s each on 4 vCPUs (AMD EPYC, Intel Xeon).", "r²SCAN relaxation, 128 runs (174 atoms): 139 to 947 s each on 16 vCPUs (AMD EPYC, Intel Xeon).", "HSE06 single point, 4 runs (174 atoms): 534 to 1,585 s each on 16 vCPUs (AMD EPYC, Intel Xeon)."]}